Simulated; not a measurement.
{"material": "monolayer GaTe on Sc(0001)", "family": "contacts to monolayer semiconductors", "design": {"channel": "GaTe", "contact": "Sc", "face": null}, "system": "monolayer GaTe on Sc(0001)", "channel": "GaTe", "contact": "Sc", "contact_structure": "hcp", "contact_face": "(0001)", "method": "One unstrained sheet on a slab of the contact, relaxed in r²SCAN+rVV10 by our DFT code, with 0.1 eV of Gaussian smearing, from a structure that the learned potential PET-MAD had chosen and relaxed. The free sheet's HSE06 band edges, with spin–orbit shifts from r²SCAN in VASP, are placed by the electrostatic potential at the sheet's innermost atoms. The values are the cells' weighted mean.", "check_against_measurements": {"summary": "Against published spectra of 18 monolayers on clean conductors (such as those of Bruix et al.), hole barriers were 0.20 eV off (root mean square, and 0.64 at worst), and the change from one channel to another 0.13 eV off, while three monolayer transistors' electron barriers (Xing et al. and Liu et al.) were 0.16 to 0.63 eV under the calculated ones. The change from one contact to another is much less sure: in those spectra it was 0.23 eV off, no better than predicting no change (0.20), and in devices, mostly of thicker flakes that were calculated as one sheet, it was 0.34 eV off against 0.42, a gain that rests on one laboratory's series, with only 5 of 14 large calculated changes measured at half their size or more. One more measured contact gave no result, as its relaxation didn't settle. A later comparison, with one spectrum each of MoSSe, WSSe, PtTe₂, phosphorene, arsenene and PbI₂ (such as that of Sakano et al.), was worse: their hole barriers were 0.38 eV off (0.73 for phosphorene), and a change of channel 0.41 eV, against 0.73 for predicting none. Beyond those, only the dichalcogenides of Mo and W, PtSe₂, InSe and GaSe were compared. The other properties, the metallic compounds and most of the other contacts weren't.", "properties": {"electron barrier": {"bar": "missed, with an error of 0.23 eV in a change of contact in spectra, against 0.20 for predicting no change, though it met the bar in devices and, over all the spectra, for a change of channel", "least_change_taken_as_resolved": "0.45 eV"}, "hole barrier": {"bar": "missed, with an error of 0.23 eV in a change of contact in spectra, against 0.20 for predicting no change, though it met the bar in devices and, over all the spectra, for a change of channel", "least_change_taken_as_resolved": "0.45 eV"}}, "failed": {"a barrier's change between two contacts, against spectra": "an error in a change of 0.23 eV, against a bar of 0.40 and 0.20 for predicting no change, though it beat that against devices"}}, "limits": "This is an ideal, clean and static contact to an undoped sheet, unlike a metal that is evaporated straight onto one. The free sheet's edges are moved rigidly, which leaves out the contact's screening of the gap and the mixing of their states. Barriers read from transistors can be far lower. Only pure Fe, Co and Ni have spin, and no charge density wave is looked for, though a contact's free top layer can relax into one. The sheet can shift one thin slab's work function by up to about 0.3 eV.", "caution": "Some of these results are doubtful; see the notes after them.", "definitions": "The electron barrier is the sheet's conduction edge less the Fermi level, and the hole barrier the Fermi level less its valence edge. The spacing is between the two facing planes of atoms. The work of separation parts the two without letting either relax.", "free_sheet": {"structure": "GaSe type", "lattice_A": [4.064, 4.064], "ionisation_energy_eV": 5.626, "electron_affinity_eV": 3.504}, "values": {"electron_barrier_eV": 0.886, "hole_barrier_eV": 1.236, "work_function_of_slab_underside_eV": 3.518, "vacuum_level_change_on_adding_sheet_eV": 0.911, "rigid_work_of_separation_J_per_m2": 2.864, "spacing_between_outer_planes_A": 2.316}, "cells": [{"contact_thickness": "4 planes", "contact_strains": [0.0187, 0.0187], "area_A2": 128.72, "weight": 0.5, "values": {"electron_barrier_eV": 0.889, "hole_barrier_eV": 1.233, "work_function_of_slab_underside_eV": 3.523, "vacuum_level_change_on_adding_sheet_eV": 0.908, "rigid_work_of_separation_J_per_m2": 2.857, "spacing_between_outer_planes_A": 2.315}, "largest_force_eV_per_A": 0.026, "structure_from_learned_potential": {"cell_A": [[12.192, 0.0, 0.0], [-6.096, 10.558, 0.0], [0.0, 0.0, 30.265]], "symbols": ["Ga", "Ga", "Te", "Te", "Ga", "Ga", "Te", "Te", "Ga", "Ga", "Te", "Te", "Ga", "Ga", "Te", "Te", "Ga", "Ga", "Te", "Te", "Ga", "Ga", "Te", "Te", "Ga", "Ga", "Te", "Te", "Ga", "Ga", "Te", "Te", "Ga", "Ga", "Te", "Te", "Sc", "Sc", "Sc", "Sc", "Sc", "Sc", "Sc", "Sc", "Sc", "Sc", "Sc", "Sc", "Sc", "Sc", "Sc", "Sc", "Sc", "Sc", "Sc", "Sc", "Sc", "Sc", "Sc", "Sc", "Sc", "Sc", "Sc", "Sc", "Sc", "Sc", "Sc", "Sc", "Sc", "Sc", "Sc", "Sc", "Sc", "Sc", "Sc", "Sc", "Sc", "Sc", "Sc", "Sc", "Sc", "Sc", "Sc", "Sc", "Sc", "Sc", "Sc", "Sc"], "positions_A": [[6.344, 4.124, 21.416], [6.539, 2.58, 19.385], [5.941, 6.612, 22.305], [5.898, 6.064, 16.992], [4.0, 7.691, 20.849], [4.122, 7.542, 18.39], [3.865, 10.047, 22.07], [4.234, 9.759, 16.845], [1.668, 11.581, 21.402], [2.9, 12.53, 19.354], [1.868, 13.545, 23.265], [1.884, 13.534, 16.601], [9.746, 3.846, 21.408], [8.297, 4.413, 19.391], [9.989, 6.508, 22.109], [10.066, 6.903, 16.847], [7.922, 7.685, 20.84], [8.001, 6.686, 18.611], [7.946, 10.031, 22.062], [7.976, 10.02, 16.734], [5.944, 11.241, 20.835], [5.039, 11.666, 18.612], [5.994, 13.49, 22.304], [5.585, 13.789, 16.996], [14.001, 4.069, 20.857], [13.84, 4.036, 18.395], [14.054, 6.513, 21.913], [14.059, 6.505, 17.279], [11.958, 7.777, 20.86], [12.03, 7.931, 18.396], [11.916, 9.996, 22.314], [12.432, 10.202, 16.999], [9.997, 11.163, 20.834], [10.833, 11.719, 18.605], [10.004, 13.554, 22.08], [9.612, 13.399, 16.844], [0.011, 0.004, 14.642], [3.287, 0.801, 14.642], [1.111, 3.2, 14.595], [-1.346, 5.489, 14.532], [-3.758, 8.126, 14.642], [6.51, 1.629, 14.569], [4.359, 4.21, 14.526], [1.878, 6.5, 14.404], [-0.588, 8.804, 14.595], [9.876, 2.381, 14.564], [7.537, 4.921, 14.567], [5.115, 7.478, 14.587], [2.617, 9.79, 14.533], [-0.469, 1.895, 12.05], [2.813, 2.707, 12.05], [0.469, 5.144, 12.05], [-1.876, 7.58, 12.05], [-4.22, 10.017, 12.05], [6.096, 3.519, 12.05], [3.751, 5.956, 12.05], [1.407, 8.392, 12.05], [5.158, 0.271, 12.05], [9.378, 4.332, 12.05], [7.034, 6.768, 12.05], [4.689, 9.205, 12.05], [8.44, 1.083, 12.05], [0.0, 0.0, 9.478], [3.282, 0.812, 9.478], [0.938, 3.249, 9.478], [-1.407, 5.685, 9.478], [-3.751, 8.122, 9.478], [6.565, 1.624, 9.478], [4.22, 4.061, 9.478], [1.876, 6.497, 9.478], [-0.469, 8.934, 9.478], [9.847, 2.436, 9.478], [7.502, 4.873, 9.478], [5.158, 7.31, 9.478], [2.813, 9.746, 9.478], [-0.469, 1.895, 7.0], [2.813, 2.707, 7.0], [0.469, 5.144, 7.0], [-1.876, 7.58, 7.0], [-4.22, 10.017, 7.0], [6.096, 3.519, 7.0], [3.751, 5.956, 7.0], [1.407, 8.392, 7.0], [5.158, 0.271, 7.0], [9.378, 4.332, 7.0], [7.034, 6.768, 7.0], [4.689, 9.205, 7.0], [8.44, 1.083, 7.0]]}, "structure_after_dft": {"cell_A": [[12.192, 0.0, 0.0], [-6.096, 10.558, 0.0], [0.0, 0.0, 30.265]], "symbols": ["Ga", "Ga", "Te", "Te", "Ga", "Ga", "Te", "Te", "Ga", "Ga", "Te", "Te", "Ga", "Ga", "Te", "Te", "Ga", "Ga", "Te", "Te", "Ga", "Ga", "Te", "Te", "Ga", "Ga", "Te", "Te", "Ga", "Ga", "Te", "Te", "Ga", "Ga", "Te", "Te", "Sc", "Sc", "Sc", "Sc", "Sc", "Sc", "Sc", "Sc", "Sc", "Sc", "Sc", "Sc", "Sc", "Sc", "Sc", "Sc", "Sc", "Sc", "Sc", "Sc", "Sc", "Sc", "Sc", "Sc", "Sc", "Sc", "Sc", "Sc", "Sc", "Sc", "Sc", "Sc", "Sc", "Sc", "Sc", "Sc", "Sc", "Sc", "Sc", "Sc", "Sc", "Sc", "Sc", "Sc", "Sc", "Sc", "Sc", "Sc", "Sc", "Sc", "Sc", "Sc"], "positions_A": [[5.899, 4.862, 21.486], [6.32, 4.206, 19.192], [5.882, 7.334, 22.4], [5.93, 6.292, 17.268], [3.942, 8.341, 20.888], [4.178, 8.157, 18.415], [3.809, 10.692, 22.129], [4.156, 10.424, 16.938], [1.65, 12.005, 21.242], [2.065, 12.915, 19.006], [1.696, 14.146, 22.937], [1.786, 13.585, 16.43], [9.829, 4.811, 21.61], [8.954, 4.676, 19.388], [9.904, 7.361, 22.439], [10.084, 7.226, 16.757], [7.892, 8.21, 20.806], [8.181, 6.89, 18.73], [7.818, 10.729, 21.692], [7.796, 10.166, 16.764], [5.711, 12.066, 20.776], [4.507, 12.606, 18.707], [5.9, 14.154, 22.49], [5.488, 14.364, 16.909], [13.875, 4.749, 20.983], [13.641, 4.747, 18.468], [13.968, 7.225, 21.969], [14.008, 7.284, 17.28], [11.823, 8.405, 20.924], [11.802, 8.517, 18.422], [11.811, 10.695, 22.272], [11.792, 10.81, 16.962], [9.97, 11.978, 20.786], [10.93, 12.815, 18.691], [9.774, 14.192, 22.357], [9.197, 13.847, 16.864], [-0.064, -0.011, 14.617], [3.375, 0.838, 14.826], [1.038, 3.154, 14.604], [-1.354, 5.555, 14.602], [-3.783, 8.224, 14.645], [6.559, 1.555, 14.467], [4.332, 4.146, 14.51], [1.869, 6.422, 14.499], [-0.5, 8.848, 14.673], [9.905, 2.391, 14.55], [7.522, 5.032, 14.541], [5.148, 7.361, 14.575], [2.707, 9.7, 14.596], [-0.469, 1.895, 12.068], [2.813, 2.707, 12.068], [0.469, 5.144, 12.068], [-1.876, 7.58, 12.068], [-4.22, 10.017, 12.068], [6.096, 3.519, 12.068], [3.751, 5.956, 12.068], [1.407, 8.392, 12.068], [5.158, 0.271, 12.068], [9.378, 4.332, 12.068], [7.034, 6.768, 12.068], [4.689, 9.205, 12.068], [8.44, 1.083, 12.068], [0.0, 0.0, 9.502], [3.282, 0.812, 9.502], [0.938, 3.249, 9.502], [-1.407, 5.685, 9.502], [-3.751, 8.122, 9.502], [6.565, 1.624, 9.502], [4.22, 4.061, 9.502], [1.876, 6.497, 9.502], [-0.469, 8.934, 9.502], [9.847, 2.436, 9.502], [7.502, 4.873, 9.502], [5.158, 7.31, 9.502], [2.813, 9.746, 9.502], [-0.469, 1.895, 7.026], [2.813, 2.707, 7.026], [0.469, 5.144, 7.026], [-1.876, 7.58, 7.026], [-4.22, 10.017, 7.026], [6.096, 3.519, 7.026], [3.751, 5.956, 7.026], [1.407, 8.392, 7.026], [5.158, 0.271, 7.026], [9.378, 4.332, 7.026], [7.034, 6.768, 7.026], [4.689, 9.205, 7.026], [8.44, 1.083, 7.026]]}}, {"contact_thickness": "5 planes", "contact_strains": [0.0187, 0.0187], "area_A2": 128.72, "weight": 0.5, "values": {"electron_barrier_eV": 0.883, "hole_barrier_eV": 1.239, "work_function_of_slab_underside_eV": 3.512, "vacuum_level_change_on_adding_sheet_eV": 0.913, "rigid_work_of_separation_J_per_m2": 2.872, "spacing_between_outer_planes_A": 2.317}, "largest_force_eV_per_A": 0.09, "structure_from_learned_potential": {"cell_A": [[12.192, 0.0, 0.0], [-6.096, 10.558, 0.0], [0.0, 0.0, 32.879]], "symbols": ["Ga", "Ga", "Te", "Te", "Ga", "Ga", "Te", "Te", "Ga", "Ga", "Te", "Te", "Ga", "Ga", "Te", "Te", "Ga", "Ga", "Te", "Te", "Ga", "Ga", "Te", "Te", "Ga", "Ga", "Te", "Te", "Ga", "Ga", "Te", "Te", "Ga", "Ga", "Te", "Te", "Sc", "Sc", "Sc", "Sc", "Sc", "Sc", "Sc", "Sc", "Sc", "Sc", "Sc", "Sc", "Sc", "Sc", "Sc", "Sc", "Sc", "Sc", "Sc", "Sc", "Sc", "Sc", "Sc", "Sc", "Sc", "Sc", "Sc", "Sc", "Sc", "Sc", "Sc", "Sc", "Sc", "Sc", "Sc", "Sc", "Sc", "Sc", "Sc", "Sc", "Sc", "Sc", "Sc", "Sc", "Sc", "Sc", "Sc", "Sc", "Sc", "Sc", "Sc", "Sc", "Sc", "Sc", "Sc", "Sc", "Sc", "Sc", "Sc", "Sc", "Sc", "Sc", "Sc", "Sc", "Sc"], "positions_A": [[6.338, 4.131, 24.054], [6.517, 2.694, 21.984], [5.95, 6.623, 24.921], [5.909, 6.05, 19.612], [4.008, 7.695, 23.456], [4.133, 7.543, 20.994], [3.878, 10.04, 24.698], [4.243, 9.754, 19.441], [1.681, 11.569, 24.021], [2.826, 12.464, 21.946], [1.878, 13.538, 25.879], [1.884, 13.527, 19.191], [9.759, 3.864, 24.038], [8.397, 4.386, 21.991], [9.997, 6.526, 24.745], [10.063, 6.911, 19.449], [7.934, 7.677, 23.444], [8.016, 6.647, 21.234], [7.948, 10.039, 24.634], [7.976, 10.02, 19.327], [5.93, 11.247, 23.429], [4.993, 11.677, 21.221], [6.0, 13.488, 24.911], [5.569, 13.798, 19.616], [14.009, 4.063, 23.459], [13.843, 4.025, 20.996], [14.058, 6.512, 24.508], [14.063, 6.504, 19.89], [11.958, 7.778, 23.464], [12.027, 7.935, 21.0], [11.921, 9.998, 24.921], [12.446, 10.215, 19.624], [10.013, 11.178, 23.439], [10.872, 11.758, 21.227], [9.998, 13.554, 24.714], [9.612, 13.388, 19.44], [0.011, -0.001, 17.239], [3.282, 0.804, 17.237], [1.104, 3.199, 17.206], [-1.344, 5.493, 17.139], [-3.754, 8.125, 17.241], [6.506, 1.624, 17.168], [4.356, 4.211, 17.129], [1.878, 6.499, 17.012], [-0.588, 8.814, 17.211], [9.881, 2.382, 17.161], [7.535, 4.923, 17.168], [5.119, 7.473, 17.201], [2.62, 9.788, 17.134], [-0.469, 1.895, 14.648], [2.813, 2.707, 14.648], [0.469, 5.144, 14.648], [-1.876, 7.58, 14.648], [-4.22, 10.017, 14.648], [6.096, 3.519, 14.648], [3.751, 5.956, 14.648], [1.407, 8.392, 14.648], [5.158, 0.271, 14.648], [9.378, 4.332, 14.648], [7.034, 6.768, 14.648], [4.689, 9.205, 14.648], [8.44, 1.083, 14.648], [0.0, 0.0, 12.055], [3.282, 0.812, 12.055], [0.938, 3.249, 12.055], [-1.407, 5.685, 12.055], [-3.751, 8.122, 12.055], [6.565, 1.624, 12.055], [4.22, 4.061, 12.055], [1.876, 6.497, 12.055], [-0.469, 8.934, 12.055], [9.847, 2.436, 12.055], [7.502, 4.873, 12.055], [5.158, 7.31, 12.055], [2.813, 9.746, 12.055], [-0.469, 1.895, 9.483], [2.813, 2.707, 9.483], [0.469, 5.144, 9.483], [-1.876, 7.58, 9.483], [-4.22, 10.017, 9.483], [6.096, 3.519, 9.483], [3.751, 5.956, 9.483], [1.407, 8.392, 9.483], [5.158, 0.271, 9.483], [9.378, 4.332, 9.483], [7.034, 6.768, 9.483], [4.689, 9.205, 9.483], [8.44, 1.083, 9.483], [0.0, 0.0, 7.0], [3.282, 0.812, 7.0], [0.938, 3.249, 7.0], [-1.407, 5.685, 7.0], [-3.751, 8.122, 7.0], [6.565, 1.624, 7.0], [4.22, 4.061, 7.0], [1.876, 6.497, 7.0], [-0.469, 8.934, 7.0], [9.847, 2.436, 7.0], [7.502, 4.873, 7.0], [5.158, 7.31, 7.0], [2.813, 9.746, 7.0]]}, "structure_after_dft": {"cell_A": [[12.192, 0.0, 0.0], [-6.096, 10.558, 0.0], [0.0, 0.0, 32.879]], "symbols": ["Ga", "Ga", "Te", "Te", "Ga", "Ga", "Te", "Te", "Ga", "Ga", "Te", "Te", "Ga", "Ga", "Te", "Te", "Ga", "Ga", "Te", "Te", "Ga", "Ga", "Te", "Te", "Ga", "Ga", "Te", "Te", "Ga", "Ga", "Te", "Te", "Ga", "Ga", "Te", "Te", "Sc", "Sc", "Sc", "Sc", "Sc", "Sc", "Sc", "Sc", "Sc", "Sc", "Sc", "Sc", "Sc", "Sc", "Sc", "Sc", "Sc", "Sc", "Sc", "Sc", "Sc", "Sc", "Sc", "Sc", "Sc", "Sc", "Sc", "Sc", "Sc", "Sc", "Sc", "Sc", "Sc", "Sc", "Sc", "Sc", "Sc", "Sc", "Sc", "Sc", "Sc", "Sc", "Sc", "Sc", "Sc", "Sc", "Sc", "Sc", "Sc", "Sc", "Sc", "Sc", "Sc", "Sc", "Sc", "Sc", "Sc", "Sc", "Sc", "Sc", "Sc", "Sc", "Sc", "Sc", "Sc"], "positions_A": [[5.921, 4.906, 24.034], [6.323, 4.224, 21.737], [5.894, 7.374, 24.957], [5.941, 6.336, 19.813], [3.948, 8.376, 23.451], [4.181, 8.183, 20.976], [3.816, 10.724, 24.7], [4.135, 10.452, 19.498], [1.67, 12.04, 23.788], [2.112, 12.978, 21.57], [1.694, 14.172, 25.497], [1.781, 13.602, 18.999], [9.827, 4.855, 24.174], [8.954, 4.76, 21.956], [9.909, 7.404, 24.991], [10.109, 7.248, 19.309], [7.898, 8.262, 23.362], [8.184, 6.965, 21.267], [7.828, 10.773, 24.273], [7.783, 10.161, 19.329], [5.722, 12.09, 23.347], [4.534, 12.603, 21.267], [5.902, 14.191, 25.04], [5.502, 14.368, 19.47], [13.877, 4.798, 23.542], [13.645, 4.792, 21.03], [13.971, 7.269, 24.539], [14.012, 7.32, 19.838], [11.831, 8.449, 23.487], [11.809, 8.554, 20.986], [11.82, 10.746, 24.823], [11.746, 10.846, 19.515], [9.966, 12.025, 23.35], [10.91, 12.856, 21.248], [9.786, 14.248, 24.906], [9.174, 13.871, 19.422], [-0.066, 0.005, 17.183], [3.376, 0.848, 17.399], [1.033, 3.168, 17.16], [-1.364, 5.572, 17.147], [-3.785, 8.228, 17.206], [6.557, 1.569, 17.024], [4.325, 4.152, 17.06], [1.862, 6.436, 17.055], [-0.502, 8.857, 17.221], [9.899, 2.401, 17.116], [7.514, 5.036, 17.098], [5.142, 7.374, 17.123], [2.703, 9.714, 17.147], [-0.469, 1.895, 14.633], [2.813, 2.707, 14.633], [0.469, 5.144, 14.633], [-1.876, 7.58, 14.633], [-4.22, 10.017, 14.633], [6.096, 3.519, 14.633], [3.751, 5.956, 14.633], [1.407, 8.392, 14.633], [5.158, 0.271, 14.633], [9.378, 4.332, 14.633], [7.034, 6.768, 14.633], [4.689, 9.205, 14.633], [8.44, 1.083, 14.633], [0.0, 0.0, 12.08], [3.282, 0.812, 12.08], [0.938, 3.249, 12.08], [-1.407, 5.685, 12.08], [-3.751, 8.122, 12.08], [6.565, 1.624, 12.08], [4.22, 4.061, 12.08], [1.876, 6.497, 12.08], [-0.469, 8.934, 12.08], [9.847, 2.436, 12.08], [7.502, 4.873, 12.08], [5.158, 7.31, 12.08], [2.813, 9.746, 12.08], [-0.469, 1.895, 9.496], [2.813, 2.707, 9.496], [0.469, 5.144, 9.496], [-1.876, 7.58, 9.496], [-4.22, 10.017, 9.496], [6.096, 3.519, 9.496], [3.751, 5.956, 9.496], [1.407, 8.392, 9.496], [5.158, 0.271, 9.496], [9.378, 4.332, 9.496], [7.034, 6.768, 9.496], [4.689, 9.205, 9.496], [8.44, 1.083, 9.496], [0.0, 0.0, 7.03], [3.282, 0.812, 7.03], [0.938, 3.249, 7.03], [-1.407, 5.685, 7.03], [-3.751, 8.122, 7.03], [6.565, 1.624, 7.03], [4.22, 4.061, 7.03], [1.876, 6.497, 7.03], [-0.469, 8.934, 7.03], [9.847, 2.436, 7.03], [7.502, 4.873, 7.03], [5.158, 7.31, 7.03], [2.813, 9.746, 7.03]]}}], "notes_on_the_results": {"notes": ["in the first cell, the atoms of the sheet's lowest plane lie from 1.84 to 2.69 Å over the contact's top plane, and the barriers are means over places that differ by up to 0.58 eV", "in the second cell, the atoms of the sheet's lowest plane lie from 1.85 to 2.69 Å over the contact's top plane, and the barriers are means over places that differ by up to 0.56 eV", "a bond in the sheet has changed by over 10%, so the barriers only say where the free sheet's edges would lie"]}, "run_times": ["starting structure from the learned potential PET-MAD, 2 runs (88 to 101 atoms): 71 to 109 s each on 16 vCPUs (AMD EPYC).", "r²SCAN+rVV10 relaxation in our DFT code, 2 runs (88 atoms): 970 to 3,284 s each on 16 vCPUs (AMD EPYC).", "r²SCAN+rVV10 single point in our DFT code, 2 runs (88 to 101 atoms): 174 to 261 s each on 60 vCPUs (AMD EPYC, Intel Xeon).", "r²SCAN+rVV10 single points on the whole and its two parts in our DFT code (88 atoms): 1,214 s on 16 vCPUs (AMD EPYC).", "r²SCAN+rVV10 relaxation in our DFT code (101 atoms): 3,279 s on 60 vCPUs (Intel Xeon).", "r²SCAN+rVV10 single points on the whole and its two parts in our DFT code (101 atoms): 268 s on 60 vCPUs (Intel Xeon)."]}